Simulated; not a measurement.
{"formula": "NaB15", "space_group": "I2_12_12_1", "property": "effective masses", "method": {"name": "r²SCAN without spin–orbit coupling or phonons, as the bare bands' conductivity masses, averaged over each edge's carriers at 300 K", "program": "The DFT code and BoltzTraP2 26.3.1", "known_error": "In our tests against HSE06 with spin–orbit coupling, r²SCAN's mean masses were 8% off for the electrons of 12 semiconductors and 13% off for the holes of nine, which were mostly too light."}, "notes": ["A carrier's mass is the harmonic mean over directions.", "The distance to the next band is the least at one k-point, among the states within 0.1 eV of the edge.", "Coordinates of k are in the reciprocal axes of the conventional cell.", "The remaining notes are on the crystal's structure and ground state.", "The gap in r²SCAN is typically 20 to 30% too narrow, by our tests."], "structure": {"cell": {"a": 5.691, "b": 8.214, "c": 10.393}, "sites": [["Na", "4b", 0.25, 0.1491, 0], ["B", "4c", 0, 0.25, 0.3649], ["B", "8d", 0.004, 0.4611, 0.3325], ["B", "8d", 0.022, 0.047, 0.6709], ["B", "8d", 0.081, 0.3391, 0.8108], ["B", "8d", 0.0947, 0.3375, 0.191], ["B", "8d", 0.2319, 0.3368, 0.6601], ["B", "8d", 0.2384, 0.4684, 0.9172], ["B", "8d", 0.2413, 0.1368, 0.4133]], "relaxed_in": "r²SCAN", "starting_structure": "a calculated one from the Open Quantum Materials Database"}, "values": {"electron_mass_mₑ": 0.62, "electron_masses_by_direction_mₑ": {"along a": 0.29, "along c": 1.3, "along b": 1.7}, "electron_density_of_states_mass_mₑ": 1.4, "effective_density_of_conduction_states_at_300_K_per_cm3": 4.1e+19, "conduction_bottom_at": "near k = (0.29, 0, 0)", "distance_to_the_next_conduction_band_eV": 1.25, "hole_mass_mₑ": 0.81, "hole_masses_by_direction_mₑ": {"along a": 0.55, "along c": 0.88, "along b": 1.3}, "hole_density_of_states_mass_mₑ": 1.3, "effective_density_of_valence_states_at_300_K_per_cm3": 3.7e+19, "valence_top_at": "near k = (0, 0.5, 0)", "distance_to_the_next_valence_band_eV": 0.33}, "ground_state": {"method": "r²SCAN", "program": "dft", "energy_above_hull_meV_per_atom": 0, "magnetic_order": "none"}, "run_times": {"this_property": ["r²SCAN single point with band energies, 6 runs (32 atoms, 45 k-points): from 6 s (bands at 54 k-points) to 19 s (bands at 112 k-points) on 16 vCPUs, summing to 92 s.", "r²SCAN single point with band energies (32 atoms, 45 k-points, bands at 2 k-points): 15 s on 4 vCPUs (Intel Xeon).", "BoltzTraP2, band interpolation and Boltzmann transport (32 atoms, 3 bands, 659 irreducible k-points): 20 s on 4 vCPUs (Intel Xeon).", "Together these used 27 vCPU-minutes."]}}